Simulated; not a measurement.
{"property": "migration barrier of a dopant or an impurity", "host": "ZnO", "host_structure": "wurtzite", "guest": "Pt", "defect": "interstitial Pt", "charge": 1, "unpaired_electrons": 1, "choice_of_charge": "A rough first look in r²SCAN tried the charges +2, +1 and 0. This one was taken as the lowest of those over part of the gap. It needn't be the stable one at a given Fermi level.", "definition": "The highest point of the lowest path that was found on which the guest can travel without end in at least one direction, counted from the defect's lowest form (a form is a relaxed local minimum), at a fixed charge and spin. As for diffusion in equilibrium, the path needn't pass through that form, though a guest that starts there has to get out of it first. The guest may take a host atom's site while that atom stays beside it (within 3.3 Å for the lowest form, unless the path has a lower one, and about 4.7 Å on the way, or 0.3 Å more in the larger cell). It leaves out the energy to form the defect, and any trapping at others.", "method": "Plane-wave PAW DFT in our DFT code, on the host's r²SCAN lattice, with the supercell fixed and all atoms free. Forms were relaxed from many starts and joined by climbing-image elastic bands, in r²SCAN at 420 eV, in 96 sites with one mean-value k-point. The search then went on from its low forms and hops in 300 sites with one mean-value k-point. In all it took 77 relaxations and 51 bands in r²SCAN. r²SCAN's barrier is from single points on the deciding structures, at 520 eV with 2×2×2 k-points. HSE06's adds to each of those the change from r²SCAN to HSE06 in the 96-site cell, where both relaxed the forms and the bands. HSE06 had no search of its own. The number of unpaired electrons was held, and a path on which it changes could be lower. A charged cell has a uniform background, and no correction, which would nearly cancel in a barrier. There is no zero-point, thermal, spin–orbit or added dispersion term.", "known_errors": "Against measured barriers of interstitials, r²SCAN missed 13 in covalent semiconductors, mostly silicon, by 0.11 eV on average (at worst 0.75 too low); 5 of H, Li and He in TiO₂, SnO₂ and In₂O₃ by 0.42 eV on average (at worst 1.15 too low); and 10 loosely measured ones, most in nitrides, by 0.43 eV on average (at worst 1.15 too low). HSE06 did about as well. None was of a halogen or in HfO₂, ZrO₂ or Al₂O₃, and a measured barrier can include trapping or be along a harder direction. The search can miss a lower form or path. A second one, with other random starts and twice the effort, moved 3 of 97 barriers by over 0.1 eV. VASP, on the same structures, came within 0.02 eV of 18 r²SCAN barriers of closed-shell defects in hosts with a gap, on average, and 0.11 at worst.", "migration_barrier_eV": {"r2SCAN": 0.67, "HSE06": 0.66}, "r2SCAN_barrier_is_for_travel": "within the (0 0 1) plane", "directions": {"about": "These are r²SCAN's as relaxed, and those by extent count from form A. Directions and planes are in the conventional cell, and stand for their equivalents, which together may span more dimensions than one path does. All but the lowest had a lighter search, and so are upper bounds.", "r2SCAN_barriers_by_extent_of_travel_eV": {"within the (0 0 1) plane": 0.67, "in all three dimensions": 0.85}}, "path": {"about": "Structures and energies here are r²SCAN's as relaxed, before the final single points, and energies count from form A. A letter stands for all of a form's copies by symmetry, and a hop may be taken either way. Up to five of the lowest forms are listed, with those on the path. Other atoms than those named may lie well off their sites.", "forms": {"A": {"r2SCAN_energy_eV": 0.0, "is": "Pt between the sites, with a displaced Zn atom 2.4 Å from it. Nearest to the guest are 2 O at 1.93 to 1.95 Å and 1 Zn at 2.39 Å."}, "B": {"r2SCAN_energy_eV": 0.0, "is": "Pt between the sites. Nearest to the guest are 2 O at 1.94 Å and 1 Zn at 2.36 Å."}, "C": {"r2SCAN_energy_eV": 0.25, "is": "Pt between the sites. Nearest to the guest are 2 O at 2.02 Å and 1 Zn at 2.36 Å."}}, "hops": [{"hop": 1, "between": ["A", "B"], "largest_moves": "Pt by 1.6 Å and Zn by 1.1 Å", "r2SCAN_energies_along_it_eV": [0.0, 0.11, 0.37, 0.67, 0.39, 0.1, 0.0], "is_the_highest": true, "its_moments_or_occupations_change_on_the_way": true}, {"hop": 2, "between": ["A", "A"], "largest_moves": "Pt by 1.6 Å and Zn by 1.3 Å", "r2SCAN_energies_along_it_eV": [0.0, 0.23, 0.55, 0.34, 0.09, 0.0]}], "a_sequence_of_hops_that_repeats": [1, 1, 2], "at_the_highest_saddle": "Nearest to the guest are 1 O at 1.88 Å and 2 O at 2.30 to 2.31 Å."}, "r2SCAN_as_relaxed_by_sites_in_the_supercell_eV": {"96": 0.67, "300": 0.67, "96, for the larger cell's form and saddle": 0.66}, "structures": {"about": "The cells are the host's r²SCAN ones. The atoms are those within 4.5 Å of the guest, in Å from it, as r²SCAN relaxed them. The saddle needn't lie beside the lowest form.", "space_group": "P6_3mc (186)", "conventional_cell_ang": [[3.235, 0.0, 0.0], [-1.618, 2.802, 0.0], [0.0, 0.0, 5.211]], "supercell_ang": [[0.0, 0.0, -15.634], [8.088, -14.008, 0.0], [-8.088, -14.008, 0.0]], "lowest_form": ["Pt 0.00 0.00 0.00", "O 0.82 -0.49 1.68", "O -1.06 0.60 -1.52", "Zn 1.46 -0.86 -1.69", "Zn -1.14 0.64 2.14", "Zn -0.86 2.47 -0.64", "Zn -2.58 -0.51 -0.64", "O -0.92 2.44 1.35", "O -2.58 -0.45 1.35", "O 2.72 0.52 -1.59", "O 0.90 -2.64 -1.59", "Zn 2.50 0.50 1.95", "Zn 0.81 -2.44 1.95", "Zn 2.39 2.28 -0.74", "Zn -0.79 -3.23 -0.74", "O 2.39 2.32 1.24", "O -0.82 -3.25 1.24", "Zn -0.81 0.45 -3.47", "O 0.79 3.25 -1.35", "O -2.43 -2.33 -1.35", "Zn 0.79 3.27 1.91", "Zn -2.45 -2.34 1.91", "O 0.89 -0.53 -3.83", "O -0.88 0.50 4.02", "O 4.04 -0.47 1.24", "O 2.42 -3.28 1.24", "Zn 4.18 -0.48 -0.72", "Zn 2.50 -3.40 -0.72", "O -2.47 3.29 -1.34", "O -4.10 0.47 -1.34", "Zn 2.62 0.57 -3.60"], "highest_saddle": ["Pt 0.00 0.00 0.00", "O -0.47 -1.63 0.81", "O -0.42 1.08 -1.99", "O 1.08 1.97 0.56", "Zn -0.70 1.60 1.65", "Zn -0.51 -1.06 -2.14", "Zn 1.37 -2.02 1.37", "Zn 1.27 2.04 -1.47", "O 2.84 -0.93 0.65", "O 1.22 -1.92 -2.13", "Zn 2.70 0.95 1.26", "Zn -2.09 1.93 -1.30", "Zn 2.72 -0.90 -1.33", "O -2.26 2.10 0.67", "Zn -2.29 -1.96 1.36", "O 2.79 0.97 -1.99", "O -2.21 -1.90 -2.10", "O -0.51 1.04 3.43", "O -3.73 -0.88 0.65", "O 1.17 -1.84 3.31", "Zn -0.48 -0.91 3.85", "Zn -3.71 -0.89 -1.33", "O 1.21 -3.83 0.62", "Zn -3.77 0.98 1.30", "Zn 1.15 -3.73 -1.34", "Zn -0.46 1.06 -4.04", "Zn 1.13 3.86 1.26", "O -3.69 0.98 -1.95", "O 2.72 0.98 3.23", "O -2.14 -1.83 3.31", "O -2.17 -3.79 0.63", "Zn -2.11 -3.72 -1.33"]}, "warnings_in_any_run_including_those_set_aside": {"cutoff_below_recommended": "The cutoff of 420 eV is below the recommended 500 eV.", "changed_orbitals": "An atom's p, d or f electrons moved to other orbitals or atoms between two SCF runs.", "lost_moment": "An atom or the cell lost its initial magnetic moment.", "changed_spin": "The magnetic moment of an atom or the cell changed by 0.1 Bohr magnetons between two SCF runs.", "neb_electronic_states": "The barrier may be based on energies from two different electronic states.", "neb_end_point": "The first end point is at least 0.027 eV higher than another geometry on the same side of the energy maximum, so the barrier from this end point is underestimated."}, "run_times": ["a first look at one charge, with several r²SCAN relaxations side by side, in our DFT code (97 atoms): 587 s on 16 vCPUs (AMD EPYC).", "a stretch of the search, which is many r²SCAN relaxations and elastic bands, in our DFT code, 3 runs (97 atoms): 4,542 to 6,718 s each on 16 vCPUs (AMD EPYC).", "r²SCAN single point, in our DFT code, 2 runs (97 atoms): 31 to 39 s each on 16 vCPUs (AMD EPYC).", "a stretch of the search, which is many r²SCAN relaxations and elastic bands, in our DFT code, 3 runs (301 atoms): 1,576 to 7,379 s each on 32 vCPUs (AMD EPYC).", "r²SCAN single point, at the higher cutoff and on the finer mesh, in our DFT code, 5 runs (301 atoms): 802 to 1,221 s each on 16 vCPUs (AMD EPYC).", "relaxations in r²SCAN and then in HSE06, in our DFT code (97 atoms): 519 s on 16 vCPUs (AMD EPYC).", "elastic bands in r²SCAN and then in HSE06, with their ends' relaxations, in our DFT code, 4 runs (97 atoms): 1,568 to 2,665 s each on 16 vCPUs (AMD EPYC).", "HSE06 single point, in our DFT code (97 atoms): 167 s on 16 vCPUs (AMD EPYC)."]}